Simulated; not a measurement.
{"material": "amorphous ZrSiO₄", "defect": "Fe in place of Si", "method": "These results are calculated by density functional theory, in the hybrid HSE06 unless a key names another functional. The film is modelled by 6 periodic cells, with no surface, which were chosen from 8 for a low energy, a wide gap and few dangling bonds. First the learned potential PET-MAD-S 1.6 quenched them from the melt at about 70 K/ps, with springs to keep hot anions from pairing. r²SCAN then aged each by keeping whichever of over 100 local disturbances lowered it, and r²SCAN+rVV10 relaxed it to zero stress. Plain r²SCAN then relaxed its atoms once more. Each site is a random Si atom of a cell. The film only relaxes about the defect, and isn't melted or annealed with it, so an impurity that was there during growth may be bonded otherwise. Our plane-wave PAW DFT code relaxed each charge at fixed volume and spin, first in r²SCAN (500 eV) from distorted starts and from the neighbouring charges' structures, and then in HSE06 (450 eV) from the best of those, at Γ. Spin–orbit coupling and zero-point motion are left out. Charged cells have Kumagai and Oba's correction, and vertical levels that of Gake et al., both in our own code, with the film's dielectric constants from perturbation theory in r²SCAN, at Γ in one to three of its cells.", "known_error": "In our tests, mostly on vacancies, H and main-group guests in oxides and nitrides, a site's thermodynamic level in HSE06 moved by 0.05 eV in VASP at the same structures (root mean square), by 0.2 in a cell four times as large, and by 0.2 with 60% more starts, which moved a mean of six sites by 0.1. Most hardly moved, and a few by 1 eV or more. Those starts moved HSE06's vertical levels by 0.4 eV, and formation energies in both HSE06 and r²SCAN by 0.2, apart from two sites in Si₃N₄. Where we compared them, HSE06's gaps of such cells lay from about 1.5 eV under measured ones (SiO₂ and AlN) to about 1 over (Nb₂O₅), so whether a level near an edge is in a real film's gap isn't settled.", "check_against_measurements": "In HSE06, eleven vertical levels in amorphous oxides were 0.9 eV from measured absorption, photoemission and detrapping energies (root mean square), which misses our bar of 0.6, though an absorption also has the attraction that these leave out. The error in a change was 1.2 eV, against 2.1 for predicting none. HSE06's thermodynamic levels in two silicate glasses failed against redox potentials in melts: under 80% of pairs were in order, and changes were worse than predicting none. A melt compensates each charge and these cells don't, and the errors follow the defect's charge, by about 1 eV for each unit.", "definitions": "A level is the Fermi level at which two relaxed charges are equal in energy, whatever barrier lies between them. A vertical level keeps the atoms of its first charge, and has no attraction between electron and hole. Each method's edges are its own highest filled and lowest empty levels of the same cell with nothing added. They can be tail states, and they and the film's own traps can lie on the miscoordinated atoms that a fast quench leaves. U is the level at which a charge gains an electron less that at which it loses one. It is given only at sites where every carrier is on or beside the defect, and the spin on the Fe changes in both steps with no bond between anions made or broken, so its mean needn't be the difference of the mean levels. A carrier counts as spread if under about half of it lies in a sphere of 15 atoms' volume. So small a cell can't hold a shallow, hydrogen-like state. A state with no unpaired electron is spin-restricted. Each method has its own state of each charge, which is the lowest that it found, except that one with a spread carrier has to be 0.7 eV lower to count, and one with a carrier trapped elsewhere 0.5 eV. Charges that weren't tried can be lower, as the film itself can trap further carriers. A bond is any contact within 0.45 Å of the covalent radii's sum that no third atom bridges at over 80°. Formation energies have the Fermi level at the method's own valence edge, and exchange atoms with bcc Fe and Si. They leave out what the glass itself gained, where undoing the defect shows a gain. If the Fe held all the change, its formal valence would be the charge plus 4. An atom's spin or share is that in its Voronoi cell.", "charges_tried": ["+1", "0", "−1", "−2", "−3"], "site": "6 of 6", "place_angstrom": [9.54, 4.05, 10.99], "bonds_of_the_Si_that_was_there_in_r2scan": "O at 1.60, O at 1.61, O at 1.64, O at 1.66 Å", "the_host_cells_atoms_by_number_of_bonds_in_r2scan": {"O": {"2": 35, "3": 34, "4": 3}, "Si": {"4": 18}, "Zr": {"5": 2, "6": 10, "7": 6}}, "structure_before_relaxing_made_from_the_r2scan_host": {"lattice_angstrom": [[11.493, 0.127, -0.229], [0.129, 11.53, 0.532], [-0.223, 0.533, 11.874]], "positions_angstrom": {"O1": [0.69, 11.19, 5.48], "O2": [3.76, 3.92, 1.26], "O3": [10.2, 10.14, 3.83], "O4": [6.95, 8.45, 7.84], "O5": [6.27, 6.02, 8.61], "O6": [3.19, 11.39, 8.85], "O7": [3.93, 5.15, 7.48], "O8": [8.71, 8.94, 1.39], "O9": [8.44, 11.08, 5.5], "O10": [2.68, 10.1, 6.4], "O11": [10.08, 3.16, 7.82], "O12": [5.23, 7.72, 4.8], "O13": [10.98, 7.57, 9.25], "O14": [10.46, 5.07, 10.06], "O15": [11.54, 8.64, 5.4], "O16": [4.95, 1.86, 7.53], "O17": [3.82, 9.1, 10.24], "O18": [7.54, 11.36, 7.92], "O19": [10.24, 3.72, 0.63], "O20": [3.02, 7.05, 5.9], "O21": [3.48, 1.28, 5.2], "O22": [6.88, 4.84, 4.14], "O23": [6.75, 7.47, 2.42], "O24": [1.28, 9.05, 11.17], "O25": [6.57, 9.98, 9.75], "O26": [8.97, 4.36, 5.8], "O27": [11.13, 8.78, 13.45], "O28": [5.29, 3.03, 3.14], "O29": [2.55, 6.64, 0.9], "O30": [4.29, 5.33, 4.16], "O31": [8.18, 4.93, 10.75], "O32": [4.55, 6.66, 10.72], "O33": [1.39, 9.73, 3.57], "O34": [9.21, 3.63, 3.26], "O35": [4.28, 10.37, 4.34], "O36": [6.21, 10.03, 1.52], "O37": [0.1, 1.9, 9.8], "O38": [2.37, 0.59, 2.05], "O39": [9.17, 9.41, 8.63], "O40": [11.55, 9.71, 7.76], "O41": [2.96, 7.49, 3.36], "O42": [4.43, 7.83, 7.79], "O43": [8.82, 8.46, 5.57], "O44": [0.95, 11.07, 9.72], "O45": [5.23, 10.45, 7.42], "O46": [7.61, 9.39, 3.67], "O47": [5.19, 3.4, 5.66], "O48": [7.07, 6.38, 6.16], "O49": [8.57, 1.82, 6.14], "O50": [11.35, 6.31, 6.96], "O51": [7.18, 7.32, 10.57], "O52": [2.22, 6.84, 8.62], "O53": [2.78, 11.99, 0.08], "O54": [0.15, 0.36, 0.32], "O55": [9.56, 6.41, 0.81], "O56": [5.38, 3.83, 9.91], "O57": [4.55, 0.02, 10.54], "O58": [10.07, 11.45, 10.59], "O59": [1.4, 2.62, 0.62], "O60": [7.43, 3.57, 7.74], "O61": [6.29, 3.94, 0.83], "O62": [5.07, 1.53, 1.05], "O63": [3.18, 9.65, 1.08], "O64": [9.4, 2.46, 10.74], "O65": [1.08, 3.78, 8.33], "O66": [8.83, 6.71, 8.18], "O67": [0.55, 1.43, 7.18], "O68": [9.76, 8.74, 11.14], "O69": [8.99, 6.11, 3.79], "O70": [1.56, 5.66, 10.85], "O71": [0.67, 4.98, 2.42], "O72": [6.17, 1.0, 5.34], "Si73": [4.84, 1.78, 5.86], "Si74": [0.12, 2.5, 8.3], "Si75": [5.39, 4.18, 4.24], "Si76": [7.24, 8.97, 2.07], "Si77": [8.52, 4.61, 4.3], "Si78": [10.55, 1.3, 10.58], "Si79": [7.65, 9.83, 8.53], "Si80": [5.1, 3.08, 1.51], "Si81": [3.36, 6.64, 7.47], "Si82": [7.32, 6.81, 7.65], "Si83": [8.76, 3.23, 6.93], "Si84": [0.22, 9.81, 4.7], "Si85": [9.93, 8.02, 0.87], "Si86": [7.61, 0.58, 5.95], "Si87": [3.86, 6.85, 4.49], "Si88": [8.87, 9.81, 4.64], "Si89": [1.6, 1.04, 0.66], "Zr90": [2.65, 11.39, 4.5], "Zr91": [10.99, 9.79, 9.79], "Zr92": [1.9, 8.35, 1.93], "Zr93": [1.38, 11.11, 7.67], "Zr94": [9.2, 6.89, 10.25], "Zr95": [5.49, 4.02, 8.0], "Zr96": [1.93, 4.5, 0.93], "Zr97": [0.52, 5.55, 8.96], "Zr98": [2.58, 10.75, 10.82], "Zr99": [4.62, 11.22, 1.19], "Zr100": [10.51, 8.03, 7.04], "Zr101": [10.24, 4.96, 2.11], "Zr102": [5.49, 8.12, 9.6], "Zr103": [6.39, 4.79, -0.94], "Zr104": [2.58, 7.43, 10.82], "Zr105": [4.42, 9.31, 6.1], "Zr106": [7.33, 7.28, 4.37], "Zr107": [5.13, 11.56, 9.09], "Fe108": [9.54, 4.05, 10.99]}}, "gap_in_hse06_ev": 5.68, "gap_in_r2scan_ev": 4.44, "levels": [{"charges": "+1/0", "above_valence_edge_in_hse06_ev": 0.58, "below_conduction_edge_in_hse06_ev": 5.09, "above_valence_edge_in_r2scan_ev": 0.42}, {"charges": "0/−1", "above_valence_edge_in_hse06_ev": 1.21, "below_conduction_edge_in_hse06_ev": 4.47, "above_valence_edge_in_r2scan_ev": 1.11}, {"charges": "−1/−2", "above_valence_edge_in_hse06_ev": 4.11, "below_conduction_edge_in_hse06_ev": 1.56, "above_valence_edge_in_r2scan_ev": 3.61}, {"charges": "−2/−3", "above_valence_edge_in_hse06_ev": 5.34, "below_conduction_edge_in_hse06_ev": 0.33, "above_valence_edge_in_r2scan_ev": 4.42, "notes_on_hse06": ["Here a carrier lies mainly on the film's atoms beyond the defect's first neighbours at charge −3, in a trap that the film has anyway or that the defect made."]}], "vertical_levels": [{"from_charge": "+1", "to_charge": "0", "above_valence_edge_in_hse06_ev": 1.92, "below_conduction_edge_in_hse06_ev": 3.76}, {"from_charge": "0", "to_charge": "+1", "above_valence_edge_in_hse06_ev": -0.4, "below_conduction_edge_in_hse06_ev": 6.08, "notes_on_hse06": ["Here it lies within the valence band."]}, {"from_charge": "0", "to_charge": "−1", "above_valence_edge_in_hse06_ev": 2.95, "below_conduction_edge_in_hse06_ev": 2.73}, {"from_charge": "−1", "to_charge": "−2", "above_valence_edge_in_hse06_ev": 5.32, "below_conduction_edge_in_hse06_ev": 0.36}, {"from_charge": "−2", "to_charge": "−1", "above_valence_edge_in_hse06_ev": 2.9, "below_conduction_edge_in_hse06_ev": 2.78}], "u_by_charge_in_hse06_ev": {"0": 0.63, "−1": 2.9}, "states_in_hse06": [{"charge": "+1", "unpaired_electrons": 3, "carriers": "on or beside the defect", "lowest_of_the_charges_tried_at_fermi_levels": "below 0.58 eV", "formation_energy_in_r2scan_ev": 5.14, "correction_included_in_hse06_ev": 0.21, "bonds_of_the_added_Fe": "O at 1.65, O at 1.70, O at 1.74, O at 1.78 Å", "atoms_with_most_spin": [{"atom": "Fe108", "spin": 2.59}, {"atom": "O64", "spin": 0.16, "from_the_added_atom_angstrom": 1.7, "bonds": "Si at 1.68, Fe at 1.74 Å"}], "other_minima": [{"uncorrected_energy_over_this_in_hse06_ev": -0.35, "unpaired_electrons": 5, "carriers": "some trapped elsewhere in the film"}, {"uncorrected_energy_over_this_in_hse06_ev": -0.35, "unpaired_electrons": 3, "carriers": "some trapped elsewhere in the film"}, {"uncorrected_energy_over_this_in_hse06_ev": -0.12, "unpaired_electrons": 5, "carriers": "some trapped elsewhere in the film"}], "unpaired_electrons_tried_in_either_method": [1, 3, 5], "starts": {"HSE06": 8, "r²SCAN": 15}, "largest_force_ev_per_angstrom": 0.03, "relaxed_positions_of_atoms_that_moved_over_0.15_angstrom": {"O11": [9.92, 3.27, 7.9], "O14": [10.51, 5.21, 10.04], "O19": [10.36, 3.64, 0.46], "O26": [8.99, 4.26, 5.66], "O34": [9.12, 3.62, 3.09], "O37": [-0.3, 2.15, 10.02], "O60": [7.33, 3.6, 7.59], "O64": [9.11, 2.23, 11.08], "O65": [0.96, 3.78, 8.46], "O67": [0.36, 1.44, 7.37], "Si74": [-0.07, 2.56, 8.43], "Si78": [10.41, 1.21, 10.79], "Fe108": [9.64, 3.86, 10.8]}}, {"charge": "0", "unpaired_electrons": 4, "carriers": "on or beside the defect", "lowest_of_the_charges_tried_at_fermi_levels": "above 0.58 eV and below 1.21 eV", "formation_energy_in_r2scan_ev": 5.56, "bonds_of_the_added_Fe": "O at 1.71, O at 1.76, O at 1.80, O at 1.87 Å", "atoms_with_most_spin": [{"atom": "Fe108", "spin": 3.38}, {"atom": "O19", "spin": 0.18, "from_the_added_atom_angstrom": 1.7, "bonds": "Fe at 1.71, Zr at 1.95 Å"}, {"atom": "O31", "spin": 0.18, "from_the_added_atom_angstrom": 1.9, "bonds": "Fe at 1.87, Zr at 2.02, Zr at 2.19 Å"}], "unpaired_electrons_tried_in_either_method": [0, 2, 4], "starts": {"HSE06": 2, "r²SCAN": 12}, "largest_force_ev_per_angstrom": 0.02, "relaxed_positions_of_atoms_that_moved_over_0.15_angstrom": {"O11": [9.9, 3.18, 7.95], "O14": [10.52, 5.21, 10.08], "O19": [10.38, 3.6, 0.55], "O31": [8.17, 4.94, 10.58], "O37": [-0.22, 2.02, 10.0], "O58": [10.08, 11.3, 10.77], "O60": [7.32, 3.59, 7.62], "O64": [9.15, 2.16, 11.09], "O65": [0.93, 3.75, 8.46], "O67": [0.37, 1.41, 7.35], "Si74": [-0.07, 2.5, 8.44], "Si78": [10.44, 1.16, 10.8], "Fe108": [9.65, 3.83, 10.83]}}, {"charge": "−1", "unpaired_electrons": 5, "carriers": "on or beside the defect", "lowest_of_the_charges_tried_at_fermi_levels": "above 1.21 eV and below 4.11 eV", "formation_energy_in_r2scan_ev": 6.67, "correction_included_in_hse06_ev": 0.05, "bonds_of_the_added_Fe": "O at 1.83, O at 1.88, O at 1.89, O at 1.90 Å", "atoms_with_most_spin": [{"atom": "Fe108", "spin": 4.24}, {"atom": "O64", "spin": 0.2, "from_the_added_atom_angstrom": 1.8, "bonds": "Si at 1.62, Fe at 1.83 Å"}, {"atom": "O19", "spin": 0.16, "from_the_added_atom_angstrom": 1.9, "bonds": "Fe at 1.88, Zr at 1.96, Zr at 2.29 Å"}, {"atom": "O31", "spin": 0.16, "from_the_added_atom_angstrom": 1.9, "bonds": "Fe at 1.89, Zr at 2.01, Zr at 2.17 Å"}], "unpaired_electrons_tried_in_either_method": [1, 3, 5], "starts": {"HSE06": 2, "r²SCAN": 19}, "largest_force_ev_per_angstrom": 0.02, "relaxed_positions_of_atoms_that_moved_over_0.15_angstrom": {"O2": [3.56, 3.91, 1.15], "O8": [8.71, 9.13, 1.17], "O9": [8.42, 11.27, 5.22], "O11": [9.95, 2.98, 7.98], "O13": [11.01, 7.62, 9.07], "O14": [10.36, 5.21, 9.74], "O18": [7.73, 11.19, 7.73], "O19": [10.89, 4.36, 0.55], "O22": [6.98, 4.47, 4.17], "O27": [11.19, 9.04, 13.43], "O28": [5.07, 3.06, 3.09], "O30": [4.52, 5.43, 4.16], "O31": [8.22, 5.18, 10.96], "O34": [9.44, 3.74, 3.31], "O37": [-0.04, 1.8, 9.97], "O38": [2.56, 0.48, 2.04], "O39": [9.04, 9.24, 8.93], "O40": [11.34, 9.81, 7.72], "O43": [8.83, 8.62, 5.55], "O46": [7.73, 9.45, 3.55], "O54": [0.27, 0.11, 0.45], "O55": [9.52, 6.68, 1.5], "O58": [10.1, 11.25, 10.79], "O59": [1.34, 2.48, 0.8], "O61": [6.12, 4.05, 0.85], "O64": [9.42, 2.22, 11.25], "O65": [0.95, 3.69, 8.46], "O66": [8.81, 6.76, 7.96], "O67": [0.47, 1.37, 7.31], "O68": [9.94, 8.4, 11.23], "O69": [8.93, 6.13, 4.02], "O71": [0.88, 5.14, 2.68], "Si74": [0.0, 2.4, 8.46], "Si76": [7.3, 9.06, 1.96], "Si78": [10.52, 1.12, 10.83], "Si80": [4.92, 3.14, 1.45], "Zr94": [9.16, 6.9, 10.03], "Zr96": [1.67, 4.45, 0.94], "Zr101": [10.46, 5.15, 2.29], "Zr106": [7.39, 7.41, 4.32], "Fe108": [9.71, 4.02, 11.07]}}, {"charge": "−2", "unpaired_electrons": 4, "carriers": "on or beside the defect", "lowest_of_the_charges_tried_at_fermi_levels": "above 4.11 eV and below 5.34 eV", "formation_energy_in_r2scan_ev": 10.28, "correction_included_in_hse06_ev": 0.43, "bonds_of_the_added_Fe": "O at 1.88, O at 2.02, O at 2.04, O at 2.04 Å", "atoms_with_most_spin": [{"atom": "Fe108", "spin": 3.69}], "other_minima": [{"uncorrected_energy_over_this_in_hse06_ev": 0.41, "unpaired_electrons": 4}], "unpaired_electrons_tried_in_either_method": [0, 2, 4], "starts": {"HSE06": 2, "r²SCAN": 18}, "largest_force_ev_per_angstrom": 0.023, "relaxed_positions_of_atoms_that_moved_over_0.15_angstrom": {"O2": [3.55, 3.87, 1.09], "O8": [8.72, 9.14, 1.13], "O9": [8.38, 11.27, 5.2], "O11": [9.91, 2.93, 8.02], "O12": [5.29, 7.9, 4.79], "O13": [11.02, 7.61, 9.06], "O14": [10.34, 5.23, 9.69], "O18": [7.74, 11.2, 7.72], "O19": [10.98, 4.49, 0.5], "O22": [7.02, 4.26, 4.24], "O26": [9.14, 4.29, 5.89], "O27": [11.22, 9.11, 13.39], "O28": [5.01, 3.07, 3.09], "O30": [4.65, 5.47, 4.14], "O31": [8.2, 5.22, 10.94], "O34": [9.49, 3.74, 3.31], "O37": [-0.09, 1.72, 10.01], "O38": [2.6, 0.47, 2.05], "O39": [9.05, 9.26, 8.93], "O40": [11.35, 9.79, 7.71], "O43": [8.82, 8.63, 5.54], "O46": [7.76, 9.46, 3.52], "O47": [5.01, 3.39, 5.67], "O48": [6.98, 6.42, 6.02], "O54": [0.32, 0.04, 0.48], "O55": [9.59, 6.76, 1.65], "O58": [10.14, 11.13, 10.87], "O59": [1.3, 2.46, 0.85], "O61": [6.14, 4.07, 0.89], "O64": [9.36, 2.04, 11.37], "O65": [0.92, 3.63, 8.51], "O66": [8.81, 6.78, 7.93], "O67": [0.43, 1.34, 7.35], "O68": [9.96, 8.32, 11.25], "O69": [8.83, 6.1, 4.05], "O71": [0.92, 5.11, 2.71], "Si74": [-0.04, 2.34, 8.52], "Si76": [7.32, 9.07, 1.94], "Si77": [8.61, 4.52, 4.39], "Si78": [10.5, 1.03, 10.91], "Si80": [4.92, 3.15, 1.45], "Si82": [7.27, 6.84, 7.51], "Si85": [10.01, 8.13, 0.96], "Si87": [4.0, 6.92, 4.47], "Si88": [8.93, 9.94, 4.55], "Si89": [1.66, 0.93, 0.74], "Zr91": [10.99, 9.64, 9.83], "Zr94": [9.16, 6.84, 10.03], "Zr96": [1.65, 4.45, 0.93], "Zr101": [10.5, 5.12, 2.25], "Zr106": [7.38, 7.44, 4.31], "Fe108": [9.72, 3.86, 11.08]}}, {"charge": "−3", "unpaired_electrons": 5, "carriers": "some trapped elsewhere in the film", "lowest_of_the_charges_tried_at_fermi_levels": "above 5.34 eV", "formation_energy_in_r2scan_ev": 14.7, "correction_included_in_hse06_ev": 0.84, "bonds_of_the_added_Fe": "O at 1.89, O at 1.97, O at 2.05, O at 2.07 Å", "atoms_with_most_spin": [{"atom": "Fe108", "spin": 3.68}, {"atom": "Zr106", "spin": 0.48, "from_the_added_atom_angstrom": 7.1, "bonds": "O at 2.05, O at 2.07, O at 2.14, O at 2.19, O at 2.22, O at 2.53, O at 2.76 Å"}, {"atom": "Zr105", "spin": 0.17, "from_the_added_atom_angstrom": 9.1, "bonds": "O at 1.95, O at 1.97, O at 2.04, O at 2.14, O at 2.23 Å"}], "other_minima": [{"uncorrected_energy_over_this_in_hse06_ev": 0.0, "unpaired_electrons": 3}, {"uncorrected_energy_over_this_in_hse06_ev": 0.35, "unpaired_electrons": 5}], "unpaired_electrons_tried_in_either_method": [1, 3, 5], "starts": {"HSE06": 5, "r²SCAN": 20}, "largest_force_ev_per_angstrom": 0.02, "relaxed_positions_of_atoms_that_moved_over_0.15_angstrom": {"O2": [3.51, 3.88, 1.2], "O3": [10.37, 10.19, 3.84], "O8": [8.69, 9.17, 1.07], "O9": [8.44, 11.28, 5.16], "O12": [5.02, 7.7, 4.75], "O13": [11.05, 7.62, 9.05], "O14": [10.35, 5.23, 9.72], "O15": [11.72, 8.62, 5.36], "O18": [7.79, 11.17, 7.71], "O19": [10.93, 4.52, 0.58], "O20": [2.89, 6.83, 5.92], "O23": [6.69, 7.7, 2.31], "O27": [11.17, 9.09, 13.41], "O28": [5.13, 3.05, 3.08], "O31": [8.21, 5.24, 10.94], "O33": [1.53, 9.79, 3.58], "O34": [9.28, 3.87, 3.27], "O36": [6.27, 10.26, 1.55], "O37": [-0.1, 1.71, 9.91], "O38": [2.6, 0.51, 2.02], "O39": [9.07, 9.24, 8.94], "O40": [11.39, 9.78, 7.69], "O41": [2.78, 7.43, 3.38], "O43": [8.95, 8.68, 5.65], "O44": [0.97, 10.91, 9.71], "O46": [7.88, 9.42, 3.5], "O48": [6.92, 6.43, 6.06], "O51": [7.1, 7.44, 10.5], "O54": [0.34, 0.06, 0.41], "O55": [9.49, 6.76, 1.56], "O58": [10.16, 11.14, 10.82], "O59": [1.27, 2.48, 0.8], "O61": [6.08, 4.12, 0.85], "O62": [5.05, 1.64, 0.93], "O64": [9.38, 2.05, 11.31], "O65": [1.02, 3.63, 8.52], "O66": [8.83, 6.77, 7.93], "O67": [0.54, 1.33, 7.31], "O68": [9.98, 8.34, 11.23], "O69": [8.9, 6.28, 4.1], "O71": [0.88, 5.12, 2.77], "Si74": [0.04, 2.37, 8.45], "Si76": [7.33, 9.13, 1.94], "Si77": [8.47, 4.75, 4.35], "Si78": [10.51, 1.05, 10.84], "Si80": [4.92, 3.17, 1.45], "Si87": [3.69, 6.78, 4.49], "Si88": [8.98, 9.89, 4.58], "Zr91": [11.02, 9.64, 9.8], "Zr94": [9.17, 6.85, 10.02], "Zr96": [1.61, 4.47, 0.99], "Zr101": [10.44, 5.23, 2.32], "Zr105": [4.58, 9.32, 6.08], "Zr106": [7.15, 7.49, 4.32], "Fe108": [9.74, 3.9, 11.19]}}]}